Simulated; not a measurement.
{"defect": "interstitial O", "place": "0.4 Å into the amorphous Al₂O₃ from interface 2, the C face, (000-1), of 4H-SiC under Al₂O₃", "stack": "Al₂O₃ on 4H-SiC(0001)", "series": ["interstitial O in a stack of Al₂O₃ on 4H-SiC(0001), by its depth at interface 2, the C face, (000-1), of 4H-SiC under Al₂O₃"], "model": "The clean cell has 285 atoms and is 11.1 × 11.1 Å in the plane. It repeats 12 Å of 4H-SiC and 12 Å of amorphous Al₂O₃, with no vacuum. The cell is a periodic stack of 12 Å of 4H-SiC(0001), at its own r²SCAN lattice in the plane, and 12 Å of amorphous Al₂O₃, of about 3.1 g/cm³. The channel's two faces have 13 Si–O, 7 C–Al, 6 C–O, 2 C–H and 2 Si–H bonds. The film has just enough oxygen to close every shell. The learned potentials NEP89 and PET-MAD melted the film and cooled it over about 90 ps, with restraints that kept the faces' chosen bonds, the layers and a small dipole, and kept it from crystallising. It was chosen from several such quenches for a clean gap and a weak field in the channel, in r²SCAN. r²SCAN made and undid 12 defects in it, to let it settle, and relaxed its atoms and its period. A real interface has many local structures, and this is only one model. The disorder of so small a cell leaves a built-in field of about 0.9 V/nm in the film, in HSE06, which shifts its levels with depth.", "method": "Plane-wave PAW DFT in our DFT code, with waves that fade out about a cutoff of 510 eV and end at 561, the one k-point (¼, ¼, ¼) and 0.01 eV of Gaussian smearing. The meta-GGA r²SCAN and the screened hybrid HSE06 each relaxed all the atoms, at a fixed lattice. The learned potential PET-MAD, which knows no charge, relaxed 68 starts near this site and proposed 32 forms. Rough neutral single points, and then the relaxed states' orbitals, suggested which charges could be stable with the Fermi level between about -0.2 and 3.2 eV on HSE06's scale below. No charge past ±4 was tried, nor past ±2 in a cell that differs from the clean one only by an O atom or an added H. r²SCAN relaxed the likeliest forms, and some that were built by rule, with the charge +1, 0, −1 or −2. In each charge that it held, it also relaxed any new form among the lowest two that another learned potential found from those forms and 32 or more distortions. That search had two rounds, whose starts and forms are counted together, repeats included. The second had more and other distortions, and handed up to twice as many forms to r²SCAN. HSE06 relaxed the lowest of them and further starts, with the charge +2, +1 or 0. Each charge's lowest state was then solved again, in every functional, with a free spin and a search for lower electronic states. A charge counts only if it stays at the defect. Its periodic images are removed by this study's own solution of Komsa and Pasquarello's model, with a Gaussian charge and a fitted dipole between layers of calculated permittivity, lined up at the far atoms. As a check, HSE06 relaxed each state again in a cell of twice the area, without that search. A layer's band edges are calculated apart, in the same functional on a k-mesh, and lined up by the potential at its inner atoms. They are the bulk material's, and lack a thin layer's confinement, though a monolayer's are those of the lone sheet. A crystal's have r²SCAN's shift from spin–orbit coupling, which nothing else has, and a glass's lie in the tails of its bands. No energy has vibrations or temperature.", "known_errors": "Against 10 measured levels of dangling bonds at Si and SiC under SiO₂, HSE06 was 0.58 eV off on average (28% of the gap). That failed our check, as it did no better between like cases than predicting no change. On Si its +1/0 levels were on average 0.31 eV too low (28%), and its 0/−1 levels 0.13 eV too high (12%). On SiC those of a C adatom over a second-layer C, which may not be the measured centre, were 2.01 eV too high (62%). On the hollow site, which was tried afterwards, its +1/0 level was 0.43 eV too low (13%), and its 0/−1 level 0.92 eV too high (28%). Against 46 measured levels of main-group defects in bulk crystals, placed in the middle of such stacks' channels, HSE06 gave a value for 43, and was 0.13 eV off on average (7% of the gap). That missed our marks, but beat predicting no change between like cases. Against 24 measured levels of transition metals placed likewise, HSE06 was 0.18 eV off on average (13% of the gap). That passed our check. Against 9 measured levels in insulators, which are less surely assigned, HSE06 gave a value for 7, and was 0.54 eV off on average (8% of the insulator's calculated gap), mostly too low. That missed our marks, but beat predicting no change between like cases. Against 36 measured valence offsets at insulators, HSE06 was 0.73 eV off on average (36% of their size), mostly too low. That missed our marks, but beat predicting no change between like cases. HSE06's isotropic hyperfine couplings were a median of 22% from 9 measured ones. That missed our marks, but beat predicting no change between like cases. This stack's HSE06 barrier for holes from 4H-SiC into amorphous Al₂O₃, at its (0001) face, is 0.25 eV (14%) under one laboratory's measurement. This stack's HSE06 barrier for electrons from 4H-SiC into amorphous Al₂O₃, at its (0001) face, is 0.89 eV (57%) under one laboratory's measurement. A 4×4 k-mesh moved r²SCAN's formation energies of seven defects by up to 0.03 eV (about 1%) in a stack on Si that is 12 Å wide, and a Si vacancy's by 0.18 eV (about 5%) in one of 11 Å. The search for forms had one round unless the method says two, and it can miss a lower one, above all in a glass. After one round, a harder search put some charge over 0.1 eV lower in r²SCAN in 18 of 70 random defects, by 0.55 eV on average (19% of those formation energies) and up to 1.3. After two, a third round did so in 8 of 50 others, by 0.47 eV on average (23% of those formation energies) and up to 1.0. A state with fewer than two unpaired electrons had our DFT code's light search for lower electronic states, and its standard one lowered none of 180 such states. In 139 defects, VASP's r²SCAN levels on the same structures differed by 0.02 eV on average (0.8% of the first layer's HSE06 gap).", "notes": ["The defect may have further levels in its own layer's wider gap, since a charge whose orbital lies in the bands of 4H-SiC can't be kept on it here.", "In HSE06 the conduction band of amorphous Al₂O₃ reaches into the gap of 4H-SiC, to 3.02 eV, so a level or a Fermi level over that lies in that band."], "conventions": "Edges, levels and orbitals count from each functional's own valence edge of 4H-SiC, where that layer comes nearest to the defect. A formation energy has the Fermi level there, and exchanges atoms with O₂ molecules. Atoms keep their numbers in the clean stack. The near atoms' places count from the defect's centre, with z across the layers. Each is at its periodic image nearest that, so a bond may cross the cell's edge. An IAO charge is an atom's charge in our DFT code's intrinsic atomic orbitals. A distortion includes any shift of whole layers against each other, which so small a cell can exaggerate.", "band_edges_eV": {"HSE06": {"4H-SiC": {"valence": 0.0, "conduction": 3.13}, "amorphous Al₂O₃": {"valence": -2.41, "conduction": 3.02}}, "HISS": {"4H-SiC": {"valence": 0.0, "conduction": 3.67}, "amorphous Al₂O₃": {"valence": -2.74, "conduction": 3.76}}, "TASK": {"4H-SiC": {"valence": 0.0, "conduction": 2.96}, "amorphous Al₂O₃": {"valence": -2.23, "conduction": 3.89}}, "r²SCAN": {"4H-SiC": {"valence": 0.0, "conduction": 2.6}, "amorphous Al₂O₃": {"valence": -1.98, "conduction": 2.39}}, "G₀W₀ from HSE06, in the bulk crystal, on HSE06's scale, with no like correction to the defect's levels": {"known_error": "G₀W₀'s edges aren't shown to be better than the hybrids'. It has no vertex terms or vibrations, its gap of Si is 1.41 eV, or 26% over the 1.12 measured at room temperature, and a start from r²SCAN made seven crystals' gaps 6 to 15% narrower.", "4H-SiC": {"valence": -0.68, "conduction": 3.01}}}, "lowest held charges as the Fermi level rises through the gap of 4H-SiC": {"HSE06": ["+1", "0"], "HISS": ["+1", "0"], "TASK": ["0"], "r²SCAN": ["0"]}, "charge_transition_levels": [{"charges": "+1/0", "eV": {"HSE06": 0.08, "HISS": 0.13, "TASK": -0.07}, "against 4H-SiC": {"in the gap": ["HSE06", "HISS"], "under the valence edge": ["TASK"]}, "in_HSE06": {"both_charges_can_be_the_lowest": true, "mass_weighted_distortion_angstrom_root_u": 1.0, "from the edges of 4H-SiC, eV": {"over_valence": 0.08, "under_conduction": 3.05}, "from the edges of amorphous Al₂O₃, eV": {"over_valence": 2.5, "under_conduction": 2.94}, "at the fixed atoms of charge +1": {"vertical_level_eV": 0.57, "relaxation_energy_eV": 0.48}, "eV in a cell of twice the area": 0.06}}], "charge_states": [{"charge": "+1", "formation_energy_eV": {"HSE06": -1.43, "HISS": -1.77}, "in_HSE06": {"net_spin_moment_mu_B": 1, "atoms": [{"atom": "O286", "bonds_angstrom": {"C6": 1.367, "Al214": 1.717}, "bond_angles_degrees": [128.2], "iao_charge": -0.58}, {"atom": "C6", "bonds_angstrom": {"O286": 1.367, "Si18": 1.887, "Si23": 1.909, "Si22": 1.968}, "bond_angles_degrees": [96.0, 109.5, 109.7, 112.5, 112.6, 115.4], "iao_charge": -0.46, "iao_charge_in_the_clean_stack": -1.09}, {"atom": "Al214", "bonds_angstrom": {"O286": 1.717, "O236": 1.776, "O283": 1.782, "O167": 1.862}, "bond_angles_degrees": [83.8, 93.8, 107.2, 116.6, 126.3, 130.2], "iao_charge": 1.35, "iao_charge_in_the_clean_stack": 1.2}], "new_bonds_angstrom": {"C6–O286": 1.37, "Al214–O286": 1.72}, "broken_bonds_angstrom": {"C6–Al214": 2.78}, "largest_move_of_a_host_atom_angstrom": {"within 5 Å": 0.54, "beyond": 0.14}, "hirshfeld_spins": {"C6": 0.18, "O286": 0.15, "C7": 0.1, "Si22": 0.06}, "hyperfine_couplings_MHz": [{"atom": "O286", "isotope": "O-17", "isotropic": -15.2, "principal_values": [-68.6, 11.0, 11.8]}, {"atom": "C6", "isotope": "C-13", "isotropic": 10.9, "principal_values": [-15.3, -14.0, 62.1]}, {"atom": "C7", "isotope": "C-13", "isotropic": 12.6, "principal_values": [-1.7, -0.9, 40.3]}, {"atom": "Si22", "isotope": "Si-29", "isotropic": -8.9, "principal_values": [-32.3, 2.5, 3.2]}], "localised_orbitals": [{"eV": 0.29, "spin": "down", "filling": 0.0, "share_on_the_near_atoms": 0.5, "largest_shares": {"C6": 0.18, "O286": 0.13, "C7": 0.09, "Si22": 0.06}}], "included_correction_for_periodic_images_eV": 0.08, "near_atoms_angstrom": {"O286": [-0.04, -0.04, 0.03], "C6": [-0.24, 0.12, 1.37], "Al214": [-1.09, -0.78, -1.11], "O198": [1.79, 0.5, -1.64], "Si22": [1.16, -1.15, 1.93], "O236": [-1.45, 0.74, -1.95], "Si23": [0.27, 1.89, 1.89], "Si18": [-1.95, -0.36, 2.01], "H169": [0.62, -2.78, 0.2], "O167": [-2.22, -1.92, -0.17], "O283": [-0.52, -2.29, -1.87], "Al246": [2.1, 2.09, -0.77], "Al280": [2.86, -0.72, -0.82], "C10": [2.77, -0.64, 1.18], "C5": [0.63, -2.83, 1.3], "Al270": [-0.32, 2.14, -2.36], "C11": [1.95, 2.28, 1.19]}}, "change of HSE06's formation energy in a cell of twice the area, eV": 0.04}, {"charge": "0", "formation_energy_eV": {"HSE06": -1.34, "HISS": -1.64, "r²SCAN": -1.41}, "in_HSE06": {"net_spin_moment_mu_B": 0, "atoms": [{"atom": "O286", "bonds_angstrom": {"C6": 1.425, "Al214": 1.692}, "bond_angles_degrees": [125.8], "iao_charge": -0.68}, {"atom": "C6", "bonds_angstrom": {"O286": 1.425, "Si22": 1.869, "Si23": 1.875, "Si18": 1.878}, "bond_angles_degrees": [98.2, 105.9, 110.4, 113.6, 113.9, 114.1], "iao_charge": -0.58, "iao_charge_in_the_clean_stack": -1.09}, {"atom": "Al214", "bonds_angstrom": {"O286": 1.692, "O236": 1.786, "O283": 1.797, "O167": 1.865}, "bond_angles_degrees": [83.3, 94.8, 110.1, 118.5, 124.0, 128.1], "iao_charge": 1.34, "iao_charge_in_the_clean_stack": 1.2}], "new_bonds_angstrom": {"C6–O286": 1.42, "Al214–O286": 1.69}, "broken_bonds_angstrom": {"C6–Al214": 2.78}, "largest_move_of_a_host_atom_angstrom": {"within 5 Å": 0.49, "beyond": 0.15}, "included_correction_for_periodic_images_eV": 0.0, "near_atoms_angstrom": {"O286": [0.0, 0.0, 0.0], "C6": [-0.18, 0.09, 1.41], "Al214": [-1.05, -0.76, -1.09], "O198": [1.81, 0.51, -1.65], "Si22": [1.12, -1.14, 1.93], "O236": [-1.46, 0.74, -1.97], "Si23": [0.24, 1.87, 1.87], "Si18": [-1.92, -0.34, 1.99], "H169": [0.63, -2.79, 0.21], "O167": [-2.2, -1.91, -0.17], "O283": [-0.51, -2.28, -1.88], "Al280": [2.85, -0.72, -0.8], "Al246": [2.1, 2.09, -0.75], "C10": [2.78, -0.65, 1.19], "Al270": [-0.34, 2.14, -2.32], "C5": [0.64, -2.85, 1.3], "C11": [1.95, 2.27, 1.19]}}, "change of HSE06's formation energy in a cell of twice the area, eV": 0.02, "higher_forms_without_the_electronic_search": {"r²SCAN": [{"eV_higher": 1.22, "net_spin_moment_mu_B": 0, "new_bonds_angstrom": {"C6–O286": 1.5, "Si22–O286": 1.68, "Al214–O286": 1.83}, "broken_bonds_angstrom": {"C6–Si22": 2.72}}, {"eV_higher": 1.42, "net_spin_moment_mu_B": 0, "new_bonds_angstrom": {"Si23–O286": 1.61, "C38–O286": 1.41}, "broken_bonds_angstrom": {"Si23–C38": 2.84}}, {"eV_higher": 1.88, "net_spin_moment_mu_B": 0, "new_bonds_angstrom": {"Si22–O286": 1.6, "C37–O286": 1.4}, "broken_bonds_angstrom": {"Si22–C37": 2.85}}, {"eV_higher": 2.28, "net_spin_moment_mu_B": 0, "new_bonds_angstrom": {"C38–O286": 1.4, "Si53–O286": 1.59}, "broken_bonds_angstrom": {"C38–Si53": 2.83}}]}}], "to_add_to_HSE06's_formation_energies_eV": {"with O from amorphous Al₂O₃ that is in equilibrium with the element Al": 5.0}, "charges_tried_and_not_held": {"HSE06": {"+2": "a hole lay in the stack's own filled states, wholly or in part"}, "r²SCAN": {"+1": "a hole lay in the stack's own filled states, wholly or in part"}}, "agreement_of_the_functionals": {"formation_energies_of_one_sign": "2 of 2"}, "run_times": ["r²SCAN relaxation in our DFT code, 19 runs (285 to 286 atoms): 49 to 513 s each on 16 vCPUs (AMD EPYC, AMD EPYC 9755, Intel Xeon, Intel Xeon 6975P-C, Intel Xeon Platinum 8488C).", "search of the defect's forms with the learned potential PET-MAD, 2 runs (286 atoms): 487 to 537 s each on 16 vCPUs (AMD EPYC, Intel Xeon).", "r²SCAN single point with a search for lower states in our DFT code, 5 runs (285 to 286 atoms): 80 to 325 s each on 16 vCPUs (AMD EPYC, Intel Xeon, Intel Xeon 6975P-C).", "r²SCAN rough single points on the proposed forms in our DFT code, 8 runs (286 atoms): 74 to 145 s each on 16 vCPUs (AMD EPYC, Intel Xeon).", "relaxations with a learned potential, and not DFT, 4 runs (286 atoms): 9 to 16 s each on one shared H100.", "HSE06 relaxation in our DFT code, 2 runs (285 to 286 atoms): 221 to 279 s each on 16 vCPUs (AMD EPYC, Intel Xeon 6975P-C).", "HSE06 single point with a search for lower states in our DFT code (285 atoms): 33 s on one H200.", "HSE06 relaxation in our DFT code, 5 runs (286 to 571 atoms): 21 to 87 s each on one H100.", "HSE06 single point with a search for lower states in our DFT code, 3 runs (286 atoms): 28 to 52 s each on one H100.", "HISS single point with a search for lower states in our DFT code, 2 runs (286 atoms): 49 to 57 s each on one H100.", "HISS single point with a search for lower states in our DFT code (285 atoms): 75 s on one H200.", "TASK single point with a search for lower states in our DFT code, 2 runs (286 atoms): 14 s each on one H100.", "TASK single point with a search for lower states in our DFT code (285 atoms): 85 s on 16 vCPUs (AMD EPYC)."]}